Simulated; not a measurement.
{"formula": "Tl2MgUSe4", "space_group": "P2/m", "property": "Bader charges", "method": {"name": "r²SCAN+rVV10, with Bader's analysis of the density", "program": "our DFT code", "known_error": "In our tests on over 100 crystals, our DFT code's and VASP's mean charges of an element differed by 0.01 e in the median, and by about 0.3 e at most, in perchlorates, where our DFT code's match a calculation with all the electrons."}, "notes": ["Sites are numbered by element in the order of the structure's list, and are given only where an element's atoms differ by 0.05 e or more.", "A Bader charge is not an oxidation state: in a salt it's usually smaller, and in an alloy it also counts how the atoms share the space.", "Our own script averages the atoms' charges, and gives any maximum of the density on a bond between two like atoms of a non-metal or metalloid to those atoms.", "The values leave out spin–orbit coupling.", "The remaining notes are on the crystal's structure and ground state.", "A partly filled 5f shell has several states in r²SCAN, and a calculation can end in one that is up to 0.1 eV per atom above the lowest, with another gap and another ranking of the magnetic orders.", "The ground state's moments on uranium are the spins alone, without the orbital moments that spin–orbit coupling brings. The real moments on uranium, and their order, may be quite different, or they may vanish.", "r²SCAN puts the filled 5f levels of uranium too high and the empty ones too low, so the real gap may be much wider than r²SCAN's.", "With spin–orbit coupling a gap in r²SCAN+rVV10 is usually too narrow, so it needn't be nearer the real one than the gap without.", "r²SCAN+rVV10 can choose the wrong magnetic order, or give one to a crystal that really has none."], "values": {"mean_charges_e": {"Tl": 0.56, "Mg": 1.68, "U": 1.96, "Se": -1.19}, "charges_of_unlike_sites_e": {"Se1": -1.22, "Se2": -1.15}, "mean_basin_volumes_Å3": {"Tl": 30.2, "Mg": 6.5, "U": 20.7, "Se": 33.3}}, "structure": {"cell": {"a": 6.926, "b": 4.141, "c": 8.058, "beta": 107.24}, "sites": [["Tl", "1a", 0, 0, 0], ["Tl", "1e", 0.5, 0.5, 0], ["Mg", "1f", 0, 0.5, 0.5], ["U", "1g", 0.5, 0, 0.5], ["Se", "2m", 0.2298, 0, 0.6969], ["Se", "2n", 0.2601, 0.5, 0.2935]], "relaxed_in": "r²SCAN+rVV10", "starting_structure": "a calculated one from the Alexandria database"}, "ground_state": {"method": "r²SCAN+rVV10", "program": "our DFT code", "energy_above_hull_meV_per_atom": 18, "magnetic_order": "antiferromagnetic"}, "run_times": {"this_property": ["Our DFT code, r²SCAN+rVV10 single point with Bader charges (16 atoms, 192 k-points, spin-polarised): 9.6 min on 16 vCPUs (Intel Xeon)."]}}